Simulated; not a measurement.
{"formula": "Ca8PdCu2", "space_group": "Cm", "property": "Bader charges", "method": {"name": "r²SCAN, with Bader's analysis of the density", "program": "our DFT code", "known_error": "In our tests on over 100 crystals, our DFT code's and VASP's mean charges of an element differed by 0.01 e in the median, and by about 0.3 e at most, in perchlorates, where our DFT code's match a calculation with all the electrons."}, "notes": ["Sites are numbered by element in the order of the structure's list, and are given only where an element's atoms differ by 0.05 e or more.", "A Bader charge is not an oxidation state: in a salt it's usually smaller, and in an alloy it also counts how the atoms share the space.", "Our own script averages the atoms' charges, and gives any maximum of the density on a bond between two like atoms of a non-metal or metalloid to those atoms.", "Electrons between the atoms, as in an electride, count as an atom's unless the density has a maximum there."], "values": {"mean_charges_e": {"Ca": 1.05, "Pd": -3.0, "Cu": -2.69}, "charges_of_unlike_sites_e": {"Ca1": 1.18, "Ca2": 1.18, "Ca3": 1.12, "Ca4": 0.87, "Ca5": 1.02}, "mean_basin_volumes_Å3": {"Ca": 22.4, "Pd": 59.3, "Cu": 56.3}}, "structure": {"cell": {"a": 8.713, "b": 13.173, "c": 6.535, "beta": 110.48}, "sites": [["Ca", "2a", 0, 0, 0], ["Ca", "2a", 0.2926, 0, 0.6224], ["Ca", "4b", 0.1359, 0.2985, 0.7892], ["Ca", "4b", 0.3542, 0.3699, 0.394], ["Ca", "4b", 0.4322, 0.1338, 0.1822], ["Pd", "2a", 0.6409, 0, 0.0136], ["Cu", "4b", 0.1588, 0.1865, 0.3363]], "relaxed_in": "r²SCAN", "starting_structure": "a calculated one from the Alexandria database"}, "ground_state": {"method": "r²SCAN", "program": "our DFT code", "energy_above_hull_meV_per_atom": 97, "magnetic_order": "none"}, "run_times": {"this_property": ["Our DFT code, r²SCAN single point with Bader charges (11 atoms, 270 k-points): 30 s on 16 vCPUs (AMD EPYC)."]}}